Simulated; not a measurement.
{"formula": "CuSbS2", "space_group": "Pnma", "property": "the electronic and static permittivities, Born charges and optical vibrations at Γ", "method": {"name": "the dielectric response, starting from the crystal as relaxed in PBE0", "program": "our DFT code", "as_run": ["Our DFT code calculated the response to a field and the vibrations at Γ by perturbation theory in PBE0, for the relaxed crystal. The force constants come from a coarser k-mesh than usual, and are corrected by the change that r²SCAN shows between the two."], "in_general": "Perturbation theory gives the electronic permittivity and, except in most magnets, the Born charges. Where it can't take the ground state's functional, another stands in. Harmonic vibrations give the ions' part. Against measurements, r²SCAN's electronic permittivity was typically 5% off (HSE06's 2%), at worst 31% high or 66% low, and the top frequency 3%. Across 120 crystals, r²SCAN's static permittivity was typically 4% off below 20, and 21% above. Our DFT code gives the electrons' response and force constants. A repeat uses VASP. Our own scripts take slopes where runs give only forces or Berry phases, impose symmetry and sum rules, find the modes, and apply Gonze and Lee's formulas."}, "notes": ["Our DFT code calculated the response to a field and the vibrations at Γ by perturbation theory in PBE0, for the relaxed crystal. The force constants come from a coarser k-mesh than usual, and are corrected by the change that r²SCAN shows between the two."], "caution": "Some of these results are doubtful; see the notes after them.", "values": {"electronic_permittivity": null, "static_permittivity": null, "refractive_index": null, "birefringence": null, "lowest_optical_vibration_at_Γ_in_cm⁻¹": null, "highest_vibration_at_Γ_without_the_longitudinal_shift_in_cm⁻¹": null, "highest_vibration_at_Γ_with_the_longitudinal_shift_in_cm⁻¹": null}, "structure": {"cell": {"a": 6.066, "b": 3.803, "c": 14.611}, "sites": [["Cu", "4c", 0.25, 0.25, 0.172], ["Sb", "4c", 0.2684, 0.25, 0.9338], ["S", "4c", 0.1318, 0.25, 0.3238], ["S", "4c", 0.376, 0.25, 0.5956]], "relaxed_in": "PBE0", "starting_structure": "a measured one from the Crystallography Open Database"}, "notes_on_the_results": {"notes": ["This tool's values are printed only as calculated, and are too unsure to count as results. The response to a field didn't converge with the k-points of our usual mesh, and a run on a finer one gave no result.", "Electronic permittivity ε∞, with the ions held: 8.43 along a, 9.70 along b and 8.42 along c, with a mean of 8.85. Well below the gap and above the vibrations, the mean gives a refractive index of 2.975, and the birefringence is 0.213. Light that passes straight through the layers has indices of 2.903 and 3.114, which differ by 0.211.", "Born charges in e, as means over directions: Cu +0.83, Sb +3.51 (principal values +1.92, +3.67 and +4.94), S1 −2.07 (principal values −3.52, −1.79 and −0.89), S2 −2.27 (principal values −2.69, −2.21 and −1.91).", "Static permittivity, with the ions free and the cell held: 10.9 along a, 29.0 along b and 12.9 along c, with a mean of 17.6. For a field straight across the layers it is 12.9. Of the 8.77 that the ions add to the mean, 3.36 comes from the vibration at 66 cm⁻¹ (kinetic energy 50% Cu, 39% Sb and 11% S), 2.92 from that at 204 cm⁻¹ (72% S and 19% Cu) and 1.02 from that at 173 cm⁻¹ (76% S and 22% Sb). The polar vibrations' mean frequency, weighted by what each adds and taken over inverse squares, is 99 cm⁻¹.", "Optical vibrations at Γ, without the longitudinal shift, run from 35 to 352 cm⁻¹, and number 45. The lowest one's kinetic energy is 73% Sb, 17% S and 10% Cu, and the highest one's 86% S and 14% Sb. With the field that a long polar wave brings, the highest frequency in any direction is 366 cm⁻¹."], "on_the_method": {"caveats": ["This tool's values are printed only as calculated, and are too unsure to count as results."]}}, "run_times": {"this_calculation": ["Our DFT code, PBE0 DFPT Γ-point phonons with their ground state (16 atoms, 18 k-points): 21 min on 32 vCPUs (AMD EPYC).", "Our DFT code, r²SCAN DFPT Γ-point phonons with their ground state, 2 runs (16 atoms): 3.0 min (18 k-points) and 8.4 min (80 k-points) on 16 vCPUs (AMD EPYC).", "Our DFT code, PBE0 single point (16 atoms, 24 k-points): 57 s on 16 vCPUs (AMD EPYC).", "Our DFT code, PBE0 DFPT permittivity and Born charges with their ground state (16 atoms, 24 k-points): 7.1 min on 32 vCPUs (AMD EPYC).", "Our DFT code, r²SCAN DFPT permittivity and Born charges with their ground state, 2 runs (16 atoms): 63 s (24 k-points) and 9.6 min (80 k-points, 448-point k-mesh for the field's response in a reduced basis) on 16 vCPUs.", "Our DFT code, PBE0 DFPT permittivity and Born charges with their ground state, unfinished (16 atoms, 108 k-points): 10 h on 32 vCPUs (Intel Xeon).", "Together these used 341 vCPU-hours."]}}